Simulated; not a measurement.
{"series": "Rh(acac)(cod)* → Rh(acac)* + cod* (acac is acetylacetonate, C5H7O2) (cod is 1,5-cyclooctadiene, C8H12) on Rh(211)", "what_changes": "the layer that covers the face", "about": "These values are gathered from the members' own records, and the series may have further members that aren't given here. A pair of members is compared in the methods that have both. The methods disagree on it if two put it in opposite orders, each by more than any stated margin, and it's otherwise too close to tell if one is within that margin. Signs are counted likewise. A percentage is null where the mean size is within the margin. Agreement between methods doesn't show that they're right.", "quantities": [{"quantity": "the top above the free molecule, in eV", "methods_and_checks": ["Plane-wave PAW DFT. rev-vdW-DF2 made the structures and vibrations, from starts that learned potentials proposed, and r²SCAN+rVV10, optB88-vdW and RPBE are single points on those structures. optB88-vdW is close kin to rev-vdW-DF2, so their agreement shows little. RPBE has no dispersion, so it binds large fragments too weakly, to the slab and to each other. A star marks what is adsorbed. Energies are electronic, with no zero-point energy unless they say so. PET-MAD ran with D3 dispersion. A covered cell keeps its whole layer, and no barrier to getting through that is counted. Against 15 barriers of small molecules on Ru, Rh, Ir and NiAl, derived from measurements (three are those of functionals that match molecular beams, one of them RPBE), the mean absolute error was 0.41 eV (46% of the mean size) in rev-vdW-DF2, 0.50 (55%) in r²SCAN+rVV10, 0.35 (39%) in optB88-vdW and 0.16 (18%) in RPBE. On average rev-vdW-DF2 put the 7 from the gas 0.56 eV (77%) too low, the 5 splittings on the surface 0.29 eV (31%) too low and the 3 recombinations 0.28 eV (22%) too high. In rev-vdW-DF2, 29 differences between them of over 0.2 eV (0.87 on average) were 58% off, and 86% had the right sign. So rev-vdW-DF2 missed our pass mark (0.2 eV and 25%, with differences under 50% off and 85% right in sign). RPBE met it. Trends between faces are barely tested. No measured case had a halogen, a precursor or a large ligand, or was on Mo or a silicide. That check is of clean faces. Among spectators only two values were checked, water's binding among O on Ru and CO's barrier to burning among O on Rh (with 0.44 of a layer, against the measured 0.5), and the mean absolute error was 0.18 eV (20% of the mean size) in rev-vdW-DF2, 0.33 (37%) in r²SCAN+rVV10, 0.18 (21%) in optB88-vdW and 0.27 (30%) in RPBE. These are too few for a pass."], "members": [{"member": "none", "rev-vdW-DF2": -2.93, "r²SCAN+rVV10": -3.6, "optB88-vdW": -3.0, "RPBE": 0.19}, {"member": "acac*, 2 in the cell, or 1.1 a nm² (acac is acetylacetonate, C5H7O2)", "note": "The Rh–C distance is already 2.66 Å in the minimum before this saddle, which is past what counts as a bond. Its own record lists doubts.", "rev-vdW-DF2": -2.37, "r²SCAN+rVV10": -2.95, "optB88-vdW": -2.53, "RPBE": 1.3}, {"member": "Si*, 8 in the cell, or 4.5 a nm²", "note": "Its own record lists doubts.", "rev-vdW-DF2": -2.18, "r²SCAN+rVV10": -2.84, "optB88-vdW": -2.18, "RPBE": 1.16}, {"member": "Al*, 10 in the cell, or 5.6 a nm²", "note": "Its own record lists doubts.", "rev-vdW-DF2": -2.3, "r²SCAN+rVV10": -2.75, "optB88-vdW": -2.52, "RPBE": 0.35}, {"member": "CO*, 13 in the cell, or 7.3 a nm²", "note": "Its own record lists doubts.", "rev-vdW-DF2": 0.77, "r²SCAN+rVV10": 0.03, "optB88-vdW": 0.63, "RPBE": 5.72}, {"member": "O*, 14 in the cell, or 7.9 a nm²", "note": "The reactants are still whole on both sides of this saddle, so it only changes how they're bound. Its own record lists doubts.", "rev-vdW-DF2": -0.28, "r²SCAN+rVV10": -0.63, "optB88-vdW": -0.72, "RPBE": 1.89}, {"member": "B*, 20 in the cell, or 11.2 a nm²", "note": "The reactants are still whole on both sides of this saddle, so it only changes how they're bound. Its own record lists doubts.", "rev-vdW-DF2": -2.32, "r²SCAN+rVV10": -2.76, "optB88-vdW": -2.28, "RPBE": 1.22}], "agreement": {"margin": 0.05, "all methods but RPBE": {"on_each_member's_sign": {"agree": 6, "disagree": 0, "too_close_to_tell": 1}, "on_each_pair's_order": {"agree": 16, "disagree": 2, "too_close_to_tell": 3}}, "all methods": {"on_each_member's_sign": {"agree": 0, "disagree": 6, "too_close_to_tell": 1}, "on_each_pair's_order": {"agree": 15, "disagree": 5, "too_close_to_tell": 1}}, "r²SCAN+rVV10 against rev-vdW-DF2": {"on_each_member's_sign": {"agree": 6, "disagree": 0, "too_close_to_tell": 1}, "on_each_pair's_order": {"agree": 17, "disagree": 2, "too_close_to_tell": 2}, "mean_difference": -0.556, "mean_absolute_difference_as_percent_of_the_mean_size": 29.6, "mean_absolute_difference_in_changes_between_members_as_percent_of_their_mean_size": 11.9}, "optB88-vdW against rev-vdW-DF2": {"on_each_member's_sign": {"agree": 7, "disagree": 0}, "on_each_pair's_order": {"agree": 18, "disagree": 0, "too_close_to_tell": 3}, "mean_difference": -0.141, "mean_absolute_difference_as_percent_of_the_mean_size": 8.1, "mean_absolute_difference_in_changes_between_members_as_percent_of_their_mean_size": 12.8}, "RPBE against rev-vdW-DF2": {"on_each_member's_sign": {"agree": 1, "disagree": 6}, "on_each_pair's_order": {"agree": 16, "disagree": 3, "too_close_to_tell": 2}, "mean_difference": 3.35, "mean_absolute_difference_as_percent_of_the_mean_size": 178.3, "mean_absolute_difference_in_changes_between_members_as_percent_of_their_mean_size": 70.0}}}]}